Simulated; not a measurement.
{"formula": "RaZnAm2S5", "space_group": "I4/mcm", "property": "electric field gradients and quadrupole couplings", "method": {"name": "r²SCAN", "program": "dft", "known_error": "In our tests on 74 crystals, none a known magnet or with a U, 83 quadrupole couplings lay typically 10% from the measured ones, but small ones can be far off, and in four salts with nearly degenerate d orbitals Fe's Mössbauer splittings were mostly 1.6 to 3 times too large."}, "notes": ["The gradients are for atoms at rest. Vzz is the tensor's principal value of largest size. A coupling is the size of eQVzz/h, for the isotope's tabulated quadrupole moment Q (Stone, IAEA, INDC(NDS)-0833, 2021). A site's number counts its element's sites in the structure's order.", "Spin–orbit coupling is left out, which can move the gradients at and beside Am. In our tests it moved some heavy elements' by next to nothing, and Bi's in Bi₂Se₃ by over half.", "We haven't compared a gradient at Ra with measurement, so the known error doesn't cover it.", "The gradients are those of the magnetic state, whose order, uneven filling of the orbitals or slight distortion can give a site a gradient or an asymmetry that the structure's symmetry forbids. Where it makes a site's atoms differ, the largest is given. An NQR line leaves out the hyperfine field of that order, which would split it.", "The remaining notes are on the crystal's structure and ground state.", "Nearly all the compounds of Am and Ra from which the hull is built are copies of like elements' compounds, so a missing competing phase is likelier than usual.", "A partly filled 5f shell has several states in r²SCAN, and a calculation can end in one that is up to 0.1 eV per atom above the lowest, with another gap and another ranking of the magnetic orders. In our tests against measurement, r²SCAN bound trivalent americium too weakly, by about 0.8 eV for each Am atom, and tetravalent by 0.4. So it can make americium divalent where it really isn't.", "The ground state's moments on americium are the spins alone, without the orbital moments that spin–orbit coupling brings. In trivalent americium, the usual kind, the orbital moment cancels the spin, so americium may really have no moment.", "r²SCAN puts the filled 5f levels of americium too high and the empty ones too low, which can close a gap, and then makes its magnetic order unreliable.", "r²SCAN can give a metal moments that are too large, or that the real one lacks, and can choose the wrong order."], "caution": "Some of these results are doubtful; see the notes after them.", "structure": {"cell": {"a": 7.832, "c": 13.775}, "sites": [["Ra", "4a", 0, 0, 0.25], ["Zn", "4b", 0, 0.5, 0.25], ["Am", "8h", 0.1649, 0.6649, 0], ["S", "4c", 0, 0, 0], ["S", "16l", 0.1485, 0.6485, 0.3671]], "relaxed_in": "r²SCAN", "starting_structure": "a guess, made by putting other elements into another crystal's structure, with its cell estimated from like compounds, by learned potentials and a fit to DFT's volumes"}, "values": {"sites": {"Ra": {"Vzz_1e21_V_per_m2": -7.73, "asymmetry": 0.0}, "Zn": {"Vzz_1e21_V_per_m2": -3.11, "asymmetry": 0.0, "Vzz_axis": "along c", "isotope": "67Zn", "quadrupole_coupling_size_MHz": 9.18, "highest_NQR_line_MHz": 2.76}, "Am": {"Vzz_1e21_V_per_m2": null}, "S1": {"Vzz_1e21_V_per_m2": -6.01, "asymmetry": 0.0, "isotope": "33S", "quadrupole_coupling_size_MHz": 10.1, "highest_NQR_line_MHz": 5.04}, "S2": {"Vzz_1e21_V_per_m2": 3.47, "asymmetry": 0.02, "isotope": "33S", "quadrupole_coupling_size_MHz": 5.82, "highest_NQR_line_MHz": 2.91}}}, "ground_state": {"method": "r²SCAN", "program": "dft", "energy_above_hull_meV_per_atom": 33, "magnetic_order": "ferromagnetic"}, "notes_on_the_results": {"notes": ["In 10²¹ V/m², Vzz comes out as −11.0 (asymmetry 0.99) at Am. That isn't given as a value, since the f shell may be partly filled, and this calculation can't be relied on for which of its orbitals are filled.", "At Ra, S1 and S2, a coarser mesh of k-points may change the gradient by up to a quarter, or by 0.04 × 10²¹ V/m² where it is small.", "Where the asymmetry is near 1, Vzz's sign and axis say little.", "The remaining notes are on the crystal's structure and ground state.", "Spin–orbit coupling takes the ground state's density of states at the Fermi level from 0.62 to 0.90 per eV per atom. So large a change may come from a sharp peak, and is then unreliable."]}, "run_times": {"this_property": ["r²SCAN single point with electric field gradients, 2 runs (18 atoms, spin-polarised): 53 s (245 k-points) and 77 s (432 k-points) on 16 vCPUs (Intel Xeon)."]}}